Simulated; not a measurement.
{"material": "amorphous Zr₆₃Hf₃₂La₅ oxide", "nominal_atomic_percent": {"Hf": 10.76, "La": 1.68, "O": 66.39, "Zr": 21.18}, "how_its_cells_were_made": "The learned potential PET-MAD-S 1.6 cooled 6 melts of about 100 atoms (starting temperature 4200 to 4400 K) at 92 to 290 K/ps, with its pressure corrected to DFT's, to 45% of their starting temperature, and then to 300 K in a few ps. VASP, in r²SCAN+rVV10 without spin, then relaxed each glass's atoms and volume at 0 K. Springs kept the hot anions from pairing. So fast a quench leaves more disorder than a real glass has, and the composition may really crystallise or unmix.", "cell": "Number 3 of 6. One cell's values scatter about the glass's.", "atoms_in_the_cell": {"Hf": 11, "La": 2, "O": 67, "Zr": 21}, "structure": {"method": "A learned potential's quench, last relaxed in r²SCAN+rVV10 by our DFT code.", "cubic_cell_side_angstrom": 10.867, "positions_angstrom": {"Hf": [[0.15, 3.11, 5.68], [7.8, 5.76, 4.89], [2.31, 5.72, 0.72], [1.8, 7.78, 8.56], [2.51, 3.48, 3.17], [3.85, 10.13, 9.84], [3.05, 0.45, 6.95], [7.12, 9.61, 9.48], [9.54, 7.4, 7.65], [9.2, 2.03, 9.7], [7.68, 2.75, 2.54]], "La": [[5.53, 7.28, 7.23], [3.91, 8.22, 3.97]], "O": [[6.95, 2.67, 6.37], [10.25, 0.81, 0.45], [6.01, 3.24, 1.38], [1.66, 1.51, 6.08], [8.2, 2.68, 0.47], [9.71, 6.21, 9.4], [7.23, 2.3, 8.85], [10.08, 6.58, 1.53], [6.58, 7.44, 5.06], [2.9, 10.12, 5.35], [9.72, 1.89, 6.39], [3.45, 1.82, 3.89], [0.6, 9.85, 2.75], [5.61, 0.19, 9.19], [6.07, 5.2, 8.67], [3.62, 6.91, 5.72], [4.43, 1.02, 0.69], [5.63, 9.93, 3.73], [4.28, 4.41, 3.93], [4.14, 9.17, 0.78], [8.19, 10.64, 8.09], [0.68, 2.29, 3.78], [1.57, 4.56, 4.69], [9.06, 6.92, 3.91], [0.16, 10.27, 5.24], [1.86, 2.17, 1.61], [10.78, 3.19, 10.53], [4.69, 2.94, 9.88], [6.23, 4.94, 6.03], [7.99, 7.97, 8.78], [10.55, 0.77, 8.66], [7.26, 8.82, 0.52], [6.8, 0.77, 1.78], [0.7, 6.66, 7.24], [6.08, 2.09, 3.87], [9.33, 3.72, 8.49], [1.28, 6.3, 9.98], [9.78, 9.13, 0.2], [6.04, 9.62, 6.67], [5.31, 8.5, 9.45], [0.0, 8.99, 8.29], [9.44, 3.91, 2.45], [4.72, 1.41, 6.5], [2.31, 4.04, 9.93], [1.09, 4.64, 2.02], [7.94, 0.24, 5.63], [9.67, 4.53, 4.96], [0.77, 7.2, 4.15], [3.0, 1.02, 8.94], [9.15, 8.69, 6.02], [3.28, 6.41, 8.18], [7.91, 0.35, 10.46], [4.22, 6.01, 10.76], [8.57, 9.46, 3.23], [7.01, 4.59, 3.42], [3.53, 4.19, 1.54], [1.81, 8.75, 10.3], [0.96, 4.07, 7.31], [9.18, 1.33, 2.67], [3.12, 10.38, 2.81], [8.4, 5.92, 6.88], [2.39, 7.34, 1.89], [3.05, 9.41, 8.07], [7.05, 6.19, 0.64], [5.13, 6.95, 2.4], [2.0, 0.1, 0.09], [3.78, 4.13, 6.95]], "Zr": [[1.69, 0.37, 4.14], [6.27, 1.83, 10.72], [6.63, 0.8, 7.15], [10.58, 5.59, 3.31], [7.21, 9.39, 4.88], [8.66, 10.59, 1.48], [7.47, 4.15, 7.69], [8.82, 7.12, 0.18], [2.1, 9.28, 1.45], [10.32, 8.67, 4.13], [0.23, 10.25, 10.01], [5.53, 7.57, 0.5], [0.26, 4.63, 9.13], [5.37, 4.94, 2.21], [2.87, 2.14, 10.71], [10.66, 2.52, 1.7], [9.77, 10.84, 6.77], [4.95, 0.7, 2.79], [4.16, 4.65, 9.0], [5.19, 3.23, 5.4], [2.35, 5.51, 6.33]]}}, "density": {"method": "The volume that VASP's r²SCAN+rVV10 gave after the learned potential's quench.", "known_error": "It was 4% from the measured density (root mean square) in 45 oxide glasses and dense films.", "g_per_cm3": 6.77}, "thermal_conductivity": {"method": "Calculated by the harmonic theory of Allen and Feldman, in r²SCAN+rVV10 without spin, by our plane-wave PAW DFT code. That relaxed the cell's atoms again at its volume, to 0.003 eV/Å, and found its force constants by perturbation theory, at 500 eV and Γ. They were interpolated to 4×4×4 wavevectors, with the long-ranged forces of the Born charges. A mode's diffusivity sums its couplings to the others by the heat flux, and we gave that sum's delta function a Gaussian's standard deviation of 1.1 meV, which is four spacings of the lower half of the modes. The modes have Bose–Einstein statistics, and the structure is frozen at every temperature. Anharmonicity, the long free paths of sound waves, any electrons' heat and a film's interfaces are left out.", "known_error": "It usually reads low, and it failed its check on films. For about 55 bulk oxide glasses at room temperature, it gave a median 0.8 of the measured value, and 0.65 to 1.1 for eight in ten. About a quarter of those were measured as diffusivities, which we multiplied by our own heat capacities. For 19 oxide and nitride films the median was 0.8 too, but that range was 0.5 to 1.6, and it predicted the changes between one laboratory's films no better than assuming none. In–Zn and In–Ga–Zn oxides read 0.45 to 0.75, and no oxide of Hf or Zr could be checked. Other temperatures are nearly unchecked, and the cold values can be much lower still, as Si₃N₄'s was at 100 K.", "at_300_k_w_per_m_k": 0.898, "along_x_y_and_z_at_300_k_w_per_m_k": [0.917, 0.887, 0.89], "by_temperature_w_per_m_k": {"100 K": 0.425, "150 K": 0.606, "200 K": 0.739, "250 K": 0.832, "300 K": 0.898, "400 K": 0.979, "500 K": 1.02, "600 K": 1.05}}, "dielectric_response": {"method": "Perturbation theory in r²SCAN+rVV10 by our DFT code, on a shifted 2×2×2 mesh, with the ions' part from the harmonic modes at Γ. One soft mode can dominate that part in a cell.", "known_error": "These weren't themselves checked against measurements. In 356 oxide cells both constants were a median 2% above those of a method in VASP, whose static constant erred by about 25% against measured oxides. That one was 1.6 to 1.8 times too high for five of nine films with much La or Zr, and only 0.4 to 0.6 of the four highest measured constants, those of Nb₂O₅, SrTa₂O₆, LaLuO₃ and a bismuth borate.", "electronic_dielectric_constant": 4.55, "static_dielectric_constant": 20.9, "mean_born_charges_e": {"Hf": 4.97, "La": 4.38, "O": -2.56, "Zr": 5.14}}, "notes_on_the_results": {"remarks": ["1 of the 6 melts showed Bragg peaks at first, and ended amorphous only when cooled again, faster."]}, "run_times": ["r²SCAN+rVV10 relaxation, perturbation theory with a field and Allen–Feldman sums in our DFT code (101 atoms): 631 s on 16 vCPUs (AMD EPYC)."]}